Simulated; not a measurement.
{"formula": "TlCdAsCl6", "space_group": "P312", "property": "spin–orbit splittings at the band edges", "method": {"name": "r²SCAN with spin–orbit coupling", "program": "dft", "known_error": "In our tests on 11 semiconductors with no atom heavier than tellurium, r²SCAN's split-off energies were typically 5% under the measured ones (in Carrier and Wei, arXiv:cond-mat/0403409), while its gaps are usually too narrow, and its spin splittings have had only one test against measurement (Sakano et al., arXiv:1205.3005)."}, "notes": ["The bands, and so the gap, were made self-consistent with spin–orbit coupling, with no atom moved.", "Coordinates of k are in the reciprocal axes of the conventional cell.", "The remaining notes are on the crystal's structure and ground state.", "Without spin–orbit coupling, the gap in r²SCAN+rVV10 of a halide of Tl or Pb is typically about 10% too narrow.", "With spin–orbit coupling a gap in r²SCAN+rVV10 is usually too narrow, so it needn't be nearer the real one than the gap without."], "structure": {"cell": {"a": 6.649, "c": 6.823}, "sites": [["Tl", "1a", 0, 0, 0], ["Cd", "1d", "1/3", "2/3", 0.5], ["As", "1f", "2/3", "1/3", 0.5], ["Cl", "6l", 0.3775, 0.0136, 0.7156]], "relaxed_in": "r²SCAN+rVV10", "starting_structure": "a calculated one from the Alexandria database"}, "values": {"r²SCAN_gap_without_the_coupling_eV": 3.1, "r²SCAN_gap_with_the_coupling_eV": 2.97, "valence_top_at": "Γ", "conduction_bottom_at": "near k = (0, 0, 0.46)", "valence_spin_splitting_meV": 0, "valence_spin_splitting_coefficient_α_eV_Å": 0.07, "conduction_spin_splitting_meV": 27, "conduction_spin_splitting_coefficient_α_eV_Å": 0.36}, "ground_state": {"method": "r²SCAN+rVV10", "program": "dft", "energy_above_hull_meV_per_atom": 79, "magnetic_order": "none"}, "notes_on_the_results": {"notes": ["Without the coupling, neither edge is a threefold level that lies clear of the other bands, so no split-off energy is given.", "Spins at the valence edge: the band's two branches lie within 1 meV of each other. Near Γ they part by 2αk, with a linear coefficient α of 0.07 eV Å along [0 0 1] and under 0.05 across it. The spins point towards the point or away from it, in a radial pattern, one way where k lies along [0 0 1] and the other way where it lies across that. Their component along any one axis makes up at most 63% of their squared length, with each direction of k weighted by its splitting squared. Rashba's pattern makes up 0% of the spins' squared length, with the same weights.", "Spins at the conduction edge: the band's two branches lie 27 meV apart. The edge lies 0.038 Å⁻¹ from A, where time reversal makes them meet, and 4.7 meV lower than the band there. Near A they part by 2αk, with a linear coefficient α of 0.36 eV Å along [0 0 1] and next to nothing across it. The spins keep mostly to one axis, along [0 0 1]. Their component along it makes up 100% of their squared length, with each direction of k weighted by its splitting squared. Rashba's pattern makes up 0% of the spins' squared length, with the same weights."]}, "run_times": {"this_property": ["r²SCAN single point, 2 runs (9 atoms): 15 s (4×4×4 k-mesh) and 28 s (192 k-points) on 4 vCPUs (Intel Xeon).", "r²SCAN single point with band energies, 3 runs (9 atoms, 4×4×4 k-mesh): from 15 s (bands at 12 k-points) to 24 s (bands at 55 k-points) on 4 vCPUs (Intel Xeon), summing to 59 s.", "r²SCAN+SOC single point with band energies (9 atoms, 4×4×4 k-mesh, with a search for the band edges over many further k-points): 40 s on 16 vCPUs (Intel Xeon).", "Together these used 17 vCPU-minutes."]}}